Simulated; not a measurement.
{"formula": "Cs2NaFeF6", "space_group": "R-3m", "property": "magnetic ordering temperature, exchange couplings and magnons", "method": {"name": "r²SCAN+U (U = 2.5 eV on Fe) fit to collinear orders' energies, with a classical Monte Carlo", "program": "The DFT code and UppASD 6.0.2", "known_error": "On oxides and fluorides with a U it was mostly too low, and came within a quarter of the measured ordering temperature for 7 of 9 in our first test but only 1 of 11 in a second, where it gave 0.1 to 2 times the measured one, and it was far too high for a ferromagnetic iodide."}, "notes": ["These values belong to the calculated collinear order, which may well not be the real one, and another order would have others.", "The couplings are from the energies of collinear orders, with the relaxed crystal held. 11 runs were made, in cells of up to 40 atoms. The k-meshes have 16 to 32 points.", "The model leaves out anisotropy, which can hold a collinear order against a small gain.", "The Curie–Weiss temperature is much rougher than an ordering temperature, and can have the wrong sign where couplings compete.", "A coupling's neighbours are the number of such pairs that an atom of its first site has, on average.", "With the same couplings, quantum spins S would have mean-field and Curie–Weiss temperatures (S + 1)/S times as large as these classical ones.", "With a U the couplings and magnons may still be too strong. Classical spins order too low, which can hide that in the temperature.", "An element's sites are numbered as they come in the structure.", "The remaining notes are on the crystal's structure and ground state.", "In our tests on five chlorides and bromides, the gap in r²SCAN with a U was up to 1.5 eV too narrow. We have tested no fluoride, whose gap may be several eV too narrow.", "r²SCAN+U can choose the wrong magnetic order, or give one to a crystal that really has none."], "caution": "Some of these results are doubtful; see the notes after them.", "values": {"curie_temperature_K": null, "mean_field_temperature_K": null, "curie_weiss_temperature_K": -1.3, "model_keeps_the_order": false, "magnon_bandwidth_meV": null, "mean_spins_with_what_they_induce_μB": {"Fe1": 5.0, "Fe2": 5.0}, "chief_couplings": [{"pair": "Fe1–Fe2", "distance_Å": 6.23, "neighbours": 6, "spins": "opposed", "J_meV": -0.03}, {"pair": "Fe1–Fe2", "distance_Å": 8.83, "neighbours": 6, "spins": "opposed", "J_meV": 0.0}, {"pair": "Fe1–Fe1", "distance_Å": 6.26, "neighbours": 6, "spins": "parallel", "J_meV": -0.05}, {"pair": "Fe2–Fe2", "distance_Å": 6.26, "neighbours": 6, "spins": "parallel", "J_meV": -0.01}]}, "structure": {"cell": {"a": 6.259, "c": 30.426}, "sites": [["Cs", "6c", 0, 0, 0.1277], ["Cs", "6c", 0, 0, 0.2823], ["Na", "6c", 0, 0, 0.4034], ["Fe", "3a", 0, 0, 0], ["Fe", "3b", 0, 0, 0.5], ["F", "18h", 0.1433, 0.8567, 0.4614], ["F", "18h", 0.1483, 0.8517, 0.0365]], "relaxed_in": "r²SCAN+U (U = 2.5 eV on Fe)", "starting_structure": "a measured one from the Crystallography Open Database"}, "ground_state": {"method": "r²SCAN+U", "program": "dft", "energy_above_hull_meV_per_atom": 0, "magnetic_order": "ferrimagnetic", "kind_of_order_is_decided_in_this_method": false}, "notes_on_the_results": {"notes": ["They are fitted to E = −Σ J e·e over pairs of unit vectors, so a positive J favours parallel spins. There are 4 couplings, out to 8.8 Å, which take in those of longer bonds. The fit misses the energies by 0.00 meV per spin, where those energies span 0.23 meV per spin.", "All of one atom's couplings add up to: Fe1 −0.09, Fe2 +0.14 meV. In such a sum each counts as positive where it favours this order. In the model, parallel spins lie 0.18 meV per spin above this order, with the structure held.", "Cooled in UppASD, the model ends in a spiral or canted state, 0.05 meV per spin below this order. That gain is 79.6% of the cooled state's energy. In that state the Fe1–Fe2 pairs at 6.23 Å that are opposed in this order have a mean cosine of −0.37, and the Fe1–Fe1 pairs at 6.26 Å that are parallel in this order have a mean cosine of −0.29.", "In a classical Monte Carlo (UppASD) the cooled state orders at 0.15 K, against 0.53 K in mean field. Since that state isn't the collinear order that was calculated, neither of its temperatures is given as a value.", "The remaining notes are on the crystal's structure and ground state.", "The magnetic order is undecided, since the lowest states are too close to rank with confidence. Its opposed Fe moments are equal, as in an antiferromagnet, and it counts as ferrimagnetic only because no symmetry relates their sites."]}, "run_times": {"this_property": ["r²SCAN+U single point, 2 runs (20 atoms, 32 k-points, spin-polarised): 24 to 25 s each on 4 vCPUs (AMD EPYC).", "r²SCAN+U single point, 9 runs (40 atoms, spin-polarised): from 11 s to 20 s (both of those: 16 k-points) on 16 vCPUs (AMD EPYC), summing to 2.5 min.", "UppASD, classical Heisenberg Monte Carlo temperature scan with the model's ground state (2 spins and 18 couplings per cell, supercells of some thousands of spins): 15 s on 16 vCPUs (AMD EPYC).", "Together these used 47 vCPU-minutes."]}}